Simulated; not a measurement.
{"formula": "Ba2MgC6O6N6", "space_group": "R-3", "property": "point defect", "of": {"defect": "Mg on Ba's site"}, "method": {"name": "r²SCAN supercell at one k-point, searched from several starting structures in PBEsol, relaxed in VASP, given its energies by single points in our DFT code, corrected for its size, and set against HSE06's band edges", "program": "VASP 6.6.1 for the supercells' structures, with our DFT code for their energies, our DFT code for the band edges and the permittivity, and pydefect 0.10.1 for the correction", "known_error": "This sort of defect wasn't checked systematically, but donors' levels deeper than 0.1 eV were 0.4 eV from measured ones on average, and anion vacancies' 0.6 eV, and localised holes were up to 0.8 eV too deep; formation energies were 0.5 eV off for Schottky and Frenkel pairs, nearly all in halides, and a like calculation of neutral oxygen vacancies was 0.8 eV off. All those tests but the oxygen vacancies' had VASP's energies for the supercells, and not our DFT code's. The cells weren't relaxed again in our DFT code, which would usually change the energies only slightly. A capture's relaxation and emission peak are more sensitive to that."}, "notes": ["Charges from +2 to −2 were calculated, in a supercell of 84 atoms whose images lie 9.9 Å apart. There, at one mean-value k-point, away from Γ, VASP relaxed 19 defect structures with PBEsol, and then, with r²SCAN, the best at each charge that the defect held. A relaxation stops, often at its first step in the second functional, once it is predicted to gain under 4 meV more in the first or 8 meV in the second, and that gain is counted. One that runs out of steps may have up to 50 meV left. The size correction (after Kumagai and Oba) uses a static permittivity of 6.9 to 8.7 by axis.", "The remaining notes are on the crystal's structure and ground state.", "The gap in r²SCAN is typically 20 to 30% too narrow, by our tests."], "caution": "Some of these results are doubtful; see the notes after them.", "structure": {"cell": {"a": 6.986, "c": 16.975}, "sites": [["Ba", "6c", 0, 0, 0.216], ["Mg", "3a", 0, 0, 0], ["C", "18f", 0.0583, 0.2121, 0.5896], ["O", "18f", 0.0265, 0.7772, 0.0778], ["N", "18f", 0.0595, 0.219, 0.4101]], "relaxed_in": "r²SCAN", "starting_structure": "a measured one from the Crystallography Open Database"}, "values": {"host_band_gap_eV": 5.69, "stable_charges": [1, 0], "transition_levels": [{"charges": "+1/0", "above_valence_band_eV": 1.14, "below_conduction_band_eV": 4.55, "kind": "hole localised at the defect"}], "formation_energy_with_fermi_level_at_valence_band_top_eV": {"+1": 1.47, "0": 2.61, "-1": 8.58}, "formation_energy_with_fermi_level_in_mid_gap_eV": 2.61, "growth_for_these_energies": {"chemical_potentials_from_elements_at_0_K_eV": {"Mg": -3.25, "Ba": -4.16}, "in_equilibrium_with": ["elemental C", "solid MgO from the Materials Project", "solid BaCO₃ from the Materials Project", "solid BaC₂O₂N₂ from the Materials Project"]}, "unpaired_electrons": {"+1": 1, "0": 0}, "capture_of_a_carrier": {"charge_before": 1, "captures": "electron", "zero_phonon_line_eV": 4.55, "relaxation_energy_eV": 1.05, "mean_phonon_energy_meV": 124, "huang_rhys_factor": null, "classical_barrier_to_nonradiative_capture_eV": 2.94, "emission_peak_if_radiative_eV": 3.51, "emission_width_at_300_K_eV": 0.85}}, "ground_state": {"method": "r²SCAN", "program": "our DFT code", "energy_above_hull_meV_per_atom": 2, "magnetic_order": "none"}, "notes_on_the_results": {"notes": ["Aligned by the mean electrostatic potential, HSE06's valence-band top lies 0.60 eV below r²SCAN's, and its conduction-band bottom 0.37 eV above r²SCAN's, whose gap is 4.73 eV with the supercell's settings. Unless it is said below, a deep level stays put while those edges move, so its depth changes by that edge's shift.", "The formation energies and levels are from single points in our DFT code with r²SCAN, at the same k-point, on the structures that VASP relaxed: the perfect cell's and the defect's at charges of +2, +1, 0 and −1, and also as the trapped hole distorts it. The elements' energies are our DFT code's too, as the chemical potentials are. The structures, the spins, the orbitals that decide which states count and the relaxation that follows a capture are VASP's. So are r²SCAN's own gap and band edges above, and the energy by which the perfect crystal traps a carrier, which therefore compares only roughly with the energies here. Any other structure's energy is VASP's, plus the two codes' difference at the nearest of those charges.", "At the level (+1/0) the hole is localised on a single N (one with 1 Ba and 2 C neighbours). Its energy is taken from the orbital that it empties, in the distorted cell with that orbital filled, since r²SCAN would spread it out, and moves with the valence-band top from r²SCAN to HSE06. No negative state was found to be stable in the gap (though the crossing (0/−1) lies only 0.28 eV inside the conduction band).", "At a charge of 0, it has 3 O at 2.04 to 2.27 Å, 2 N at 2.38 to 2.61 Å and 2 C at 2.73 to 3.28 Å, where Ba had 3 N at 2.82 Å, 6 O at 2.87 to 2.93 Å and 3 C at 3.32 Å (of which 1 C is now 4.33 Å away, 3 O are now 3.28 to 3.84 Å away and 1 N is now 3.87 Å away), and lies 1.0 Å off the site. At a charge of +1 the defect has the localised hole. 62% of its orbital is on one N, with 22% in all on two more N nearby. The first N's 2 bonds to C, of 1.35 Å, hardly change, and its bond to Ba, of 3.36 Å, shortens by 0.05 Å.", "By these energies the crystal can't form from N₂ and O₂ at 1000 K and 1 bar (−1.03 eV for N and −1.10 eV for O), so the growth that needs the least of those gases is taken, whether or not it is the best.", "At a charge of +1 the defect can capture an electron from the conduction-band bottom, which frees 4.55 eV. The atoms then move, by 2.4 amu^½ Å in mass-weighted distance, and give 1.05 eV to phonons, so the emission peaks at 3.51 eV. Of that relaxation, 0.33 eV is the correction for the cell's size, mostly for the ions' polarisation beyond it. The motion and its forces are only those within the cell. By the forces that set off that motion, the phonons' mean energy is 124 meV, and so the Huang–Rhys factor is 8.5. That makes the band 0.85 eV wide at half its height in the cold, and 0.85 eV at 300 K. The two states' parabolas cross 2.9 eV up, which is the classical barrier to capture without light. Any error in HSE06's gap passes into these energies. Stiff modes rule the phonons' mean energy, and far softer ones the atoms' motion, so that Huang–Rhys factor can't be trusted. The electron is taken from its band's edge, though by this method it first traps itself in this crystal, by 0.45 eV, which would lower the zero-phonon line by as much. In our tests in GaN, this method's emission peaks were 0.15 to 0.9 eV too low.", "By this method a hole also traps itself in the perfect crystal, by 0.55 eV, so no more than the rest of its depth binds it to the defect.", "At a charge of −1, where it isn't stable, the last carriers may be the band's own, which only so small a cell holds near the defect. An electron that might trap itself beside it wasn't sought. Only the nearest neighbours are listed, so longer bonds may be left out. HSE06 often makes so wide a gap too narrow, by a few tenths of an eV or, in the widest, by over 2 eV, so levels may lie further from one edge or both than is given, and one just inside the true gap may be missed. The edges' error also passes into the formation energies of charged states, and of those with a shallow or localised carrier."]}, "run_times": {"this_property": ["Our DFT code, r²SCAN single point (21 atoms, 50 k-points): 9 s on 4 vCPUs (AMD EPYC).", "Our DFT code, HSE06 single point with band energies (21 atoms, 3×3×3 k-mesh, bands at 2 k-points): 35 s on 16 vCPUs (AMD EPYC).", "Our DFT code, r²SCAN single point with band energies (21 atoms, 98 k-points, bands at 4 k-points): 12 s on 4 vCPUs (AMD EPYC).", "Our DFT code, r²SCAN DFPT Γ-point phonons, permittivity and Born charges with their ground state (21 atoms, 50 k-points, further k-points of its own for the field's response): 28 s on 16 vCPUs (AMD EPYC).", "pydefect, finite-size charge corrections, 32 runs: 2 to 8 s each on 4 vCPUs, summing to 97 s.", "Our DFT code, r²SCAN single point, 6 runs (84 atoms, 1 k-point): from 13 s to 42 s (spin-polarised, charged cell) on 4 vCPUs (Intel Xeon), summing to 2.7 min.", "Our DFT code, r²SCAN single point with band energies (21 atoms, 98 k-points, bands at 14 k-points): 14 s on 4 vCPUs (Intel Xeon).", "Its runs, timed or not, include those on the perfect crystal, and any on an element, but not those behind its hull of competing phases."]}}